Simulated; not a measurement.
{"formula": "TiCo", "space_group": "Pm-3m", "property": "relaxed structure and formation energy", "method": {"name": "r²SCAN", "program": "dft", "known_error": "On magnetic metals in our tests, it missed measured formation enthalpies by 0.08 eV per atom and volumes by 2% on average. Its competing phases and elements may have used any of our builds. Put on one zero, their energies agreed within 0.13 meV per atom in nine of ten, but about one magnetic run in fifty ended in another state."}, "notes": ["The hull is built from a list of measured and predicted phases of these elements, in the same method. Most of those were relaxed by a learned potential and then loosely by DFT, which in a few left the potential's cell as it was.", "In our tests the cohesive energies of 22 transition metals missed by 0.4 eV per atom on average, and a compound carries its elements' errors in proportion.", "The states at the Fermi level are averaged over about 0.1 eV.", "The formation energy is relative to ω-Ti (lower in r²SCAN than its usual form) and ferromagnetic fcc Co (lower in r²SCAN than its usual form).", "r²SCAN puts the magnetic metals Cr, Fe and Co too low in energy beside many of their compounds, so one that has been made can seem unstable, most of all where that element is among its competing phases. In our tests, the formation energies of CoSb, Co₂P, Zr₂Co, HfCo₂, FeGe, FeSi and Cr₃Si lay about 0.1 to 0.2 eV per atom above measured ones, but those of Pt's alloys with Cr or Fe (CrPt₃, FePt, FePt₃ and Fe₃Pt) lay about as far below.", "r²SCAN can give a metal moments that are too large, or that the real one lacks, and can choose the wrong order."], "values": {"formation_energy_eV_per_atom": -0.408, "energy_above_hull_meV_per_atom": 0, "cohesive_energy_eV_per_atom": 5.11, "band_gap_eV": 0.0, "states_at_fermi_level_per_eV_per_atom": 0.58, "unenhanced_sommerfeld_coefficient_mJ_per_K2_per_mol_of_atoms": 1.37, "density_g_per_cm3": 6.65, "volume_Å3_per_atom": 13.34, "magnetic_order": "ferromagnetic", "kind_of_order_is_decided_in_this_method": true, "net_moment_μB_per_formula_unit": 0.89, "dimensions_of_bonding": 3, "is_polar": false, "nearest_neighbours_Å": {"Ti–Co": 2.59}, "neighbours": {"Ti": "8 Co at 2.59 Å and 6 Ti at 2.99 Å", "Co": "8 Ti at 2.59 Å and 6 Co at 2.99 Å"}, "lowest_mixture_of_other_formulas": [{"formula": "Ti3Co4", "space_group": "R-3", "share_of_atoms": 0.583, "formation_energy_eV_per_atom": -0.344, "structure_is_by_analogy": true}, {"formula": "Ti3Co2", "space_group": "P4/mmm", "share_of_atoms": 0.417, "formation_energy_eV_per_atom": -0.31, "structure_is_from": "Alexandria"}], "energy_above_that_mixture_meV_per_atom": -78}, "measured": ["The measured enthalpy of formation is −0.428 eV per atom, by direct synthesis calorimetry, taken here to be of the form with space group Pm-3m (Guo and Kleppa, Journal of Alloys and Compounds, 1998).", "The measured bulk modulus is 154 GPa, by rectangular parallelepiped resonance (quoted by Bioud et al., Physics of the Solid State, 2025).", "The measured isotropic shear modulus is 54 GPa, by rectangular parallelepiped resonance (quoted by Bioud et al., Physics of the Solid State, 2025).", "The measured isotropic Young's modulus is 143 GPa, by rectangular parallelepiped resonance (quoted by Bioud et al., Physics of the Solid State, 2025).", "The measured Debye temperature is 400 K (quoted by Bioud et al., Physics of the Solid State, 2025).", "The measured melting point is 1776 K, by differential thermal analysis (Davydov et al., Metallurgical and Materials Transactions A, 2001).", "The measured elastic constants are C₁₁ = 203 GPa, C₁₂ = 129 GPa and C₄₄ = 68 GPa, at room temperature, by rectangular parallelepiped resonance (Yasuda et al., Materials Transactions, JIM, 1991).", "A measured enthalpy of formation is usually for about 298 K, and from the elements in their standard states. It includes zero-point motion and the heat that the compound and its elements take up from 0 K, which a calculated formation energy leaves out.", "Measured: band gap 0 eV (a metal, no gap).", "Measured: formation enthalpy -82.6 kJ/mol (298 K, direct synthesis calorimetry)."], "structure": {"cell": {"a": 2.988}, "sites": [["Ti", "1a", 0, 0, 0], ["Co", "1b", 0.5, 0.5, 0.5]], "relaxed_in": "r²SCAN", "before_relaxation": {"source": "a calculated one from the Open Quantum Materials Database", "space_group": "Pmma", "cell": {"a": 4.178, "b": 2.828, "c": 4.411}, "sites": [["Ti", "2e", 0.25, 0, 0.2381], ["Co", "2f", 0.25, 0.5, 0.7138]]}}, "notes_on_the_results": {"notes": ["DFT reaches this structure both by itself and after a learned potential has taken the relaxation's first steps. No distortion of lower symmetry was looked for, except any that an order of spins or orbitals brings, so the crystal may be unstable against one.", "The crystal's relaxation began in space group Pmma with 4 atoms in the primitive cell, and ended within 0.03 Å of the higher symmetry of space group Pm-3m.", "Learned potentials relaxed some other structures of this formula and put them higher, and DFT didn't calculate them. The nearest are in space groups P2_1/m and Cmcm, and are estimated to lie about 155 and 160 meV per atom higher.", "The relaxed crystal is itself among the listed phases, one from the Materials Project, and the Materials Project or the COD lists a sample in that entry's space group, which needn't be the relaxed crystal's."]}, "run_times": {"relaxation_and_ground_state": ["The learned potential PET-OMat, first guess at the structure, which DFT may not use (4 atoms): 7 s on 4 vCPUs (AMD EPYC).", "r²SCAN single point, 14 runs: from 7 s (4 atoms, 160 k-points, spin-polarised) to 30 s (8 atoms, 420 k-points, spin-polarised, light settings) on 4 vCPUs (Intel Xeon), summing to 4.0 min.", "r²SCAN single point, 7 runs (spin-polarised): from 8 s (8 atoms, 792 k-points) to 58 s (16 atoms, 396 k-points) on 16 vCPUs, summing to 2.4 min.", "r²SCAN relaxation, 10 runs (spin-polarised): from 10 s (4 atoms, 686 k-points, 6 steps) to 53 s (16 atoms, 396 k-points, 4 steps) on 16 vCPUs, summing to 5.8 min.", "r²SCAN relaxation (4 atoms, 280 k-points, spin-polarised, 5 steps): 14 s on 4 vCPUs (Intel Xeon).", "r²SCAN single point with band energies (2 atoms, 7,680 k-points, bands at 637 k-points, spin-polarised): 36 s on 4 vCPUs (Intel Xeon).", "Together these used 2.5 vCPU-hours."]}}